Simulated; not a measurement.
{"formula": "Ta2MnRu5B2", "space_group": "P4/mbm", "property": "relaxed structure and formation energy", "method": {"name": "r²SCAN", "program": "dft", "known_error": "On magnetic metals in our tests, it missed measured formation enthalpies by 0.08 eV per atom and volumes by 2% on average. Its competing phases and elements may have used any of our builds. Put on one zero, their energies agreed within 0.13 meV per atom in nine of ten, but about one magnetic run in fifty ended in another state."}, "notes": ["A learned potential took the relaxation's first steps, and DFT finished it. No distortion of lower symmetry was looked for, except any that an order of spins or orbitals brings, so the crystal may be unstable against one.", "The values with spin–orbit coupling rest on a further run, with no atom moved and the spins started along c. All the others leave it out.", "The hull is built from a list of measured and predicted phases of these elements, in the same method. Most of those were relaxed by a learned potential and then loosely by DFT, which in a few left the potential's cell as it was.", "In our tests the cohesive energies of 22 transition metals missed by 0.4 eV per atom on average, and a compound carries its elements' errors in proportion.", "The states at the Fermi level are averaged over about 0.1 eV.", "A label such as Ru1 counts that element's sites, in the structure's order.", "Our list of phases has no other structure of this formula, so none was compared.", "A non-collinear magnetic order, of which none was calculated, may be lower.", "r²SCAN can give a metal moments that are too large, or that the real one lacks, and can choose the wrong order."], "caution": "Some of these results are doubtful; see the notes after them.", "values": {"formation_energy_eV_per_atom": -0.514, "energy_above_hull_meV_per_atom": 0, "cohesive_energy_eV_per_atom": 6.81, "band_gap_eV": 0.0, "states_at_fermi_level_per_eV_per_atom": 0.35, "unenhanced_sommerfeld_coefficient_mJ_per_K2_per_mol_of_atoms": 0.83, "density_g_per_cm3": 12.32, "volume_Å3_per_atom": 12.72, "magnetic_order": "ferromagnetic", "kind_of_order_is_decided_in_this_method": false, "net_moment_μB_per_formula_unit": 2.85, "formation_energy_with_spin_orbit_eV_per_atom": -0.515, "band_gap_with_spin_orbit_eV": 0.0, "states_at_fermi_level_with_spin_orbit_per_eV_per_atom": 0.35, "dimensions_of_bonding": 3, "is_polar": false, "nearest_neighbours_Å": {"Ru–B": 2.16, "Mn–Ru": 2.57, "Ta–B": 2.59}, "neighbours": {"Ta": "3 B (1 at 2.59 and 2 at 2.82 Å), 10 Ru (2 at 2.75, 4 at 2.78 and 4 at 2.92 Å) and 2 Ta at 2.99 Å", "Mn": "8 Ru at 2.57 Å and 2 Mn at 2.99 Å", "Ru1": "4 B at 2.21 Å, 6 Ru (4 at 2.71 and 2 at 2.99 Å) and 4 Ta at 2.75 Å", "Ru2": "2 B at 2.16 Å (88° apart), 2 Mn at 2.57 Å, 6 Ru at 2.71 to 2.99 Å and 4 Ta (2 at 2.78 and 2 at 2.92 Å)", "B": "6 Ru (4 at 2.16 and 2 at 2.21 Å) and 3 Ta (1 at 2.59 and 2 at 2.82 Å)"}, "shortest_distances_of_other_pairs_Å": {"Ta–Mn": 3.4}, "lowest_mixture_of_other_formulas": [{"formula": "Ta3Ru5B2", "space_group": "P4/mbm", "share_of_atoms": 0.667, "formation_energy_eV_per_atom": -0.583, "structure_is_from": "the Materials Project"}, {"formula": "MnRu", "space_group": "Pm-3m", "share_of_atoms": 0.2, "formation_energy_eV_per_atom": -0.122, "structure_is_by_analogy": true}, {"formula": "RuB", "space_group": "P-6m2", "share_of_atoms": 0.133, "formation_energy_eV_per_atom": -0.356, "structure_is_by_analogy": true}], "energy_above_that_mixture_meV_per_atom": -54}, "structure": {"cell": {"a": 9.221, "c": 2.991}, "sites": [["Ta", "4g", 0.177, 0.677, 0], ["Mn", "2a", 0, 0, 0], ["Ru", "2c", 0, 0.5, 0.5], ["Ru", "8j", 0.072, 0.2146, 0.5], ["B", "4g", 0.3756, 0.8756, 0]], "relaxed_in": "r²SCAN", "before_relaxation": {"source": "a calculated one from the Alexandria database", "space_group": "P4/mbm", "cell": {"a": 9.29, "c": 2.999}, "sites": [["Ta", "4g", 0.1773, 0.6773, 0], ["Mn", "2a", 0, 0, 0], ["Ru", "2c", 0, 0.5, 0.5], ["Ru", "8j", 0.0711, 0.2142, 0.5], ["B", "4g", 0.3757, 0.8757, 0]]}}, "notes_on_the_results": {"notes": ["The formation energy is relative to bcc Ta, antiferromagnetic δ-Mn (lower in r²SCAN than its usual form), hcp Ru and α-rhombohedral B.", "The relaxed crystal is itself among the listed phases, one from Alexandria.", "The magnetic order is undecided, since the lowest states are too close to rank with confidence."]}, "run_times": {"relaxation_and_ground_state": ["The learned potential PET-OMat, first guess at the structure, which DFT may not use (20 atoms): 8 s on 4 vCPUs (Intel Xeon).", "r²SCAN single point (20 atoms, 40 k-points, spin-polarised): 25 s on 4 vCPUs (Intel Xeon).", "r²SCAN single point, 15 runs (spin-polarised): from 10 s (20 atoms, 162 k-points, light settings) to 3.6 min (80 atoms, 96 k-points) on 16 vCPUs, summing to 12 min.", "r²SCAN relaxation, 3 runs (spin-polarised): from 16 s (20 atoms, 144 k-points, 5 steps) to 2.3 min (80 atoms, 36 k-points, 4 steps) on 16 vCPUs, summing to 3.0 min.", "r²SCAN single point with band energies (20 atoms, 384 k-points, bands at 114 k-points, spin-polarised): 24 s on 16 vCPUs (AMD EPYC).", "r²SCAN single point with density of states (20 atoms, 108 k-points, 864-point k-mesh for the density of states, spin-polarised): 62 s on 16 vCPUs (Intel Xeon).", "r²SCAN+SOC single point with density of states (20 atoms, 108 k-points, 864-point k-mesh for the density of states): 73 s on 16 vCPUs (Intel Xeon).", "Together these used 4.9 vCPU-hours."]}}